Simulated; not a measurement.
{"formula": "Fe6CoPd", "space_group": "R-3m", "property": "orbital make-up of the electronic states", "method": {"name": "r²SCAN, with Löwdin's projections of the states", "program": "our DFT code", "known_error": "In our tests on 61 crystals, our DFT code and VASP agreed within 0.05 eV on a centre and 1 point on a share nine times in ten, but another choice of orbitals often changes a share by 10 to 60% of itself, and typically moves a centre by 0.1 eV, or by 0.3 for an early metal's d and 0.7 for a metal's p."}, "notes": ["Our DFT code projects the states on free atoms' orbitals, made orthogonal by Löwdin's method, and our own script averages over energy, so counts and shares are approximate.", "A shell's centre is the mean energy of the middle 80% of its filled states, over all its element's atoms, and its marks are the means around their 10% and 90% points. Its count includes its share of the bonds, so a formally empty shell has one too.", "Energies are from the Fermi level, and states are counted down to −12 eV. A shell may have gaps between its marks, so its centre is a mean and needn't be a level. Weight in a distant band can pull a mark far out, and the centre too.", "Densities of states are of both spins, and are converged to about 5%, except beside narrow peaks and in dips. Those at the Fermi level are averaged over about 0.1 eV, so beside a steep edge they take in its tail.", "The rest of the states lies in shells that aren't named, such as most elements' outer s, or in no orbital, as between the atoms. Most metals' empty p shells aren't projected on, so their neighbours' counts and shares take in part of that weight.", "The remaining notes are on the crystal's structure and ground state.", "r²SCAN puts the magnetic metals Cr, Fe and Co too low in energy beside many of their compounds, so one that has been made can seem unstable, most of all where that element is among its competing phases.", "r²SCAN can give a metal moments that are too large, or that the real one lacks, and can choose the wrong order."], "values": {"filled_shells": {"Fe 3d": {"electrons_per_atom": 6.7, "centre_eV": -2.71, "lower_mark_eV": -4.9, "upper_mark_eV": -0.9}, "Co 3d": {"electrons_per_atom": 7.8, "centre_eV": -2.71, "lower_mark_eV": -4.7, "upper_mark_eV": -1.3}, "Pd 4d": {"electrons_per_atom": 9.2, "centre_eV": -4.3, "lower_mark_eV": -5.8, "upper_mark_eV": -2.1}}, "states_at_the_fermi_level_per_eV_per_atom": 0.34, "mean_states_per_eV_per_atom_in_ranges_from_the_fermi_level": {"−1.5 to 0 eV": 1.01, "−0.3 to 0 eV": 0.43, "0 to 0.3 eV": 0.43, "0 to 1.5 eV": 0.74}, "shares_at_the_fermi_level_percent": {"Fe 3d": 57, "Co 3d": 13, "Pd 4d": 5, "the rest": 25}, "states_at_the_fermi_level_per_eV_per_atom_of_its_element": {"Fe 3d": 0.26, "Co 3d": 0.34, "Pd 4d": 0.14}}, "structure": {"cell": {"a": 4.096, "c": 20.116}, "sites": [["Fe", "6c", 0, 0, 0.1206], ["Fe", "6c", 0, 0, 0.2503], ["Fe", "6c", 0, 0, 0.3713], ["Co", "3a", 0, 0, 0], ["Pd", "3b", 0, 0, 0.5]], "relaxed_in": "r²SCAN", "starting_structure": "a calculated one from the Alexandria database"}, "ground_state": {"method": "r²SCAN", "program": "our DFT code", "energy_above_hull_meV_per_atom": 46, "magnetic_order": "ferromagnetic"}, "notes_on_the_results": {"notes": ["Within 1.5 eV of the Fermi level the density of states, per eV and atom and averaged over about 0.1 eV, is highest (1.66) at the lower end of that range. Within 1.5 eV of the Fermi level it is lowest (0.28) at +0.10 eV."]}, "run_times": {"this_property": ["Our DFT code, r²SCAN single point with density of states (8 atoms, 10×10×10 k-mesh, 19×19×19 k-mesh for the density of states, spin-polarised): 1.8 min on 16 vCPUs (Intel Xeon)."]}}